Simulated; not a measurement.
{"formula": "KLi2CeSb2", "space_group": "P-3m1", "property": "Bader charges", "method": {"name": "r²SCAN+rVV10, with Bader's analysis of the density", "program": "our DFT code", "known_error": "In our tests on over 100 crystals, our DFT code's and VASP's mean charges of an element differed by 0.01 e in the median, and by about 0.3 e at most, in perchlorates, where our DFT code's match a calculation with all the electrons."}, "notes": ["A Bader charge is not an oxidation state: in a salt it's usually smaller, and in an alloy it also counts how the atoms share the space.", "Our own script averages the atoms' charges, and gives any maximum of the density on a bond between two like atoms of a non-metal or metalloid to those atoms.", "The values leave out spin–orbit coupling.", "The remaining notes are on the crystal's structure and ground state.", "r²SCAN leaves the 4f electron of trivalent Ce at the Fermi level, which can make an insulator a metal. A partly filled 4f shell has several states in r²SCAN, and a calculation can end in one that is up to 0.1 eV per atom above the lowest.", "In our tests on intermetallic compounds and pnictides of trivalent Ce, HSE06 narrowed the gap in over a third, and widened it in most others. So the gap in r²SCAN+rVV10 can be too wide as well as too narrow.", "r²SCAN+rVV10 can choose the wrong magnetic order, or give one to a crystal that really has none."], "values": {"mean_charges_e": {"K": 0.74, "Li": 0.85, "Ce": 1.54, "Sb": -2.0}, "mean_basin_volumes_Å3": {"K": 23.6, "Li": 4.3, "Ce": 24.0, "Sb": 57.0}}, "structure": {"cell": {"a": 4.736, "c": 8.761}, "sites": [["K", "1a", 0, 0, 0], ["Li", "2d", "1/3", "2/3", 0.2589], ["Ce", "1b", 0, 0, 0.5], ["Sb", "2d", "1/3", "2/3", 0.711]], "relaxed_in": "r²SCAN+rVV10", "starting_structure": "a calculated one, made by putting other elements into a structure from the Materials Project or the Crystallography Open Database and relaxing it with the learned potential PET-OMat"}, "ground_state": {"method": "r²SCAN+rVV10", "program": "our DFT code", "energy_above_hull_meV_per_atom": 0, "magnetic_order": "antiferromagnetic"}, "run_times": {"this_property": ["Our DFT code, r²SCAN+rVV10 single point with Bader charges (12 atoms, 144 k-points, spin-polarised): 54 s on 16 vCPUs (Intel Xeon)."]}}